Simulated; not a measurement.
{"formula": "Ba4Hf3O10", "space_group": "I4/mmm", "property": "quasiparticle band gap", "method": {"name": "G₀W₀ from r²SCAN, without phonons or spin–orbit coupling, but for the values that name the coupling", "program": "dft", "known_error": "In our tests on 47 oxides of early transition metals, G₀W₀ from r²SCAN was nearly always too wide: by 0.3 eV on average against ten band gaps, and by 1.2 against 37 edges of absorption. With Ti, V or Cr that is probably partly because our basis is incomplete."}, "notes": ["For the gap with spin–orbit coupling, each band edge is moved as the coupling moves it in r²SCAN.", "Excitons absorb light below this gap: by some tens of meV in a covalent semiconductor, by up to several tenths of an eV in an oxide, and by 1 to 4 eV where molecular ions or separate groups, such as NO₂⁻ or VO₄³⁻, hold them.", "The DFT code gives the quasiparticle levels, and our own scripts extrapolate them in plane waves and k-points and interpolate them onto a denser mesh of k-points.", "Coordinates of k are in the reciprocal axes of the conventional cell."], "structure": {"cell": {"a": 4.175, "c": 30.163}, "sites": [["Ba", "4e", 0, 0, 0.2963], ["Ba", "4e", 0, 0, 0.4312], ["Hf", "2a", 0, 0, 0], ["Hf", "4e", 0, 0, 0.1394], ["O", "4c", 0, 0.5, 0], ["O", "4e", 0, 0, 0.0693], ["O", "4e", 0, 0, 0.2082], ["O", "8g", 0, 0.5, 0.1386]], "relaxed_in": "r²SCAN", "starting_structure": "a calculated one from the Alexandria database"}, "values": {"band_gap_eV": 5.74, "gap_type": "indirect", "valence_top_at": "zone-boundary point k = (0.5, 0.5, 0)", "conduction_bottom_at": "zone-boundary point k = (0, 0, 1)", "least_direct_gap_eV": 5.87, "least_direct_gap_at": "near k = (0.1, 0.1, 0)", "numerical_error_eV": 0.12, "quasiparticle_weight_at_valence_top": 0.77, "quasiparticle_weight_at_conduction_bottom": 0.85, "gap_between_the_same_states_in_r²SCAN_eV": 4.28, "gap_between_the_same_states_with_bare_exchange_eV": 13.3, "band_gap_with_spin_orbit_eV": 5.72, "gap_type_with_spin_orbit": "indirect, but nearly direct", "least_direct_gap_with_spin_orbit_eV": 5.78}, "ground_state": {"method": "r²SCAN", "program": "dft", "energy_above_hull_meV_per_atom": 0, "band_gap_eV": 4.2, "band_gap_with_spin_orbit_eV": 4.16, "magnetic_order": "none"}, "notes_on_the_results": {"notes": ["In r²SCAN, G₀W₀'s two edge states lie 0.08 eV farther apart than r²SCAN's own band edges.", "On 144 k-points, with the screening and the empty bands cut off at 100 eV, G₀W₀'s gap is an unconverged 5.10 eV. Extrapolating the mesh, from 25 and 144 points, changes that by 0.00 eV. Extrapolating the basis, by runs with harder PAW files and cutoffs of up to 260 eV on a coarser mesh, and by a remainder that is fitted to higher cutoffs in small cells, changes it by +0.64 eV. The numerical error is about ±0.12 eV, mostly from the basis."]}, "run_times": {"this_property": ["G₀W₀@r²SCAN quasiparticle energies with their ground state, 2 runs (17 atoms, 686 bands, 100 eV screening cutoff): 25 s (9 k-points) and 54 s (16 k-points) on 4 vCPUs (AMD EPYC).", "G₀W₀@r²SCAN quasiparticle energies with their ground state, 3 runs (17 atoms): from 23 s (25 k-points, 686 bands, 100 eV screening cutoff) to 96 s (16 k-points, 1,354 bands, 165 eV screening cutoff) on 16 vCPUs (AMD EPYC), summing to 2.5 min.", "G₀W₀@r²SCAN quasiparticle energies with their ground state, 2 runs (17 atoms): 94 s (144 k-points, 686 bands, 100 eV screening cutoff) and 3.5 min (16 k-points, 2,592 bands, 260 eV screening cutoff) on 60 vCPUs (AMD EPYC).", "r²SCAN single point with band energies, 2 runs (17 atoms, 49 k-points): 14 s (bands at 4 k-points) and 15 s (bands at 17 k-points) on 4 vCPUs (AMD EPYC).", "r²SCAN+SOC single point with band energies (17 atoms, 49 k-points, with a search for the band edges over many further k-points): 39 s on 16 vCPUs (AMD EPYC).", "Together these used 6.0 vCPU-hours."]}}